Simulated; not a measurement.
{"formula": "Cs2ZnCrS4", "space_group": "Fddd", "property": "refractive index and optical absorption", "method": {"name": "r²SCAN+rVV10 by independent particles, moved to HSE06's gap, without excitons, local fields, phonons or spin–orbit coupling", "program": "dft", "known_error": "We have no test on magnets, and in our tests on 54 other crystals with direct gaps over 1.2 eV, it missed the refractive index measured below the gap by 3% on average."}, "notes": ["In a magnet one shift for all transitions is crude, and those within an ion's own shell, which colour many such crystals, are missing.", "HSE06 can open a false gap in a magnetic chalcogenide, pnictide or intermetallic compound of V, Cr, Fe, Co or Ni that is really a metal, or make a real gap far too wide: in one of our tests three times the measured one.", "The onsets share the error of HSE06's gap. In our tests on 44 magnetic insulators of 3d metals, HSE06 missed the measured gap, mostly an edge of absorption, by 0.7 eV on average, and was usually too wide.", "The remaining notes are on the crystal's structure and ground state.", "Without a U, the gap in r²SCAN+rVV10 of a compound with moments on an open d shell can be several times too narrow.", "r²SCAN+rVV10 can choose the wrong magnetic order, or give one to a crystal that really has none."], "caution": "Some of these results are doubtful; see the notes after them.", "structure": {"origin_choice": 2, "cell": {"a": 5.703, "b": 13.587, "c": 24.264}, "sites": [["Cs", "16g", 0.125, 0.125, 0.3011], ["Zn", "8a", 0.125, 0.125, 0.125], ["Cr", "8b", 0.125, 0.125, 0.625], ["S", "32h", 0.1072, 0.2834, 0.8244]], "relaxed_in": "r²SCAN+rVV10", "starting_structure": "a calculated one from the Alexandria database"}, "values": {"refractive_index_at_long_wavelengths": 2.11, "electronic_permittivity": 4.44, "refractive_index_at_589_nm": 2.28, "refractive_index_at_589_nm_by_polarisation": {"along a": 2.4, "along b": 2.22, "along c": 2.2}, "birefringence_at_long_wavelengths": 0.163, "birefringence_at_589_nm": 0.197, "abbe_number": null, "onset_of_direct_absorption_at_1_per_μm_eV": 2.46, "onset_above_band_gap_eV": 0.03, "onset_of_direct_absorption_at_10_per_μm_eV": 2.65, "direct_absorption_at_589_nm_per_μm": 0, "efficiency_of_an_ideal_solar_cell_0.5_μm_thick_by_direct_absorption_percent": 12.8}, "ground_state": {"method": "r²SCAN+rVV10", "program": "dft", "energy_above_hull_meV_per_atom": 38, "magnetic_order": "antiferromagnetic"}, "notes_on_the_results": {"notes": ["Every transition is moved up by 1.09 eV, which makes the least direct gap 2.45 eV, as in HSE06. That is also its band gap, to within 0.02 eV.", "The transition across r²SCAN+rVV10's least direct gap is forbidden or nearly so: its Kane energy 2|p|²/m is under 0.01 eV. The first transition at that point whose mean Kane energy is 1 eV or more lies 2.89 eV higher.", "The polarisations' onsets lie close together: their spread, from where one reaches 1 per μm to where all do, is 0.05 eV.", "Up to 9 eV, the mean ε₂, smoothed by 0.1 eV, has 5 peaks, of which the lowest in energy and the most prominent are 1.9 at 2.8 eV, 2.8 at 3.7 eV, 3.2 at 4.6 eV and 5.3 at 5.5 eV.", "The mean index rises by 0.3282 from 656 to 486 nm, for an Abbe number of 3.9, which doesn't count, since the crystal absorbs at or near those wavelengths.", "Sunlight (AM1.5G) offers 7.1 mA/cm² above the band gap of 2.43 eV, of which a film 500 nm thick on a mirror, with no reflection at its front, absorbs 6.6. With only the radiative loss of a perfect absorber with that gap, a film's efficiency would be 12.8%.", "The order of its spins splits polarisations that the given structure makes alike, so the spread of the onsets is unsure, and the birefringence may owe something to that order."]}, "run_times": {"this_property": ["HSE06 single point with band energies (32 atoms, 6 k-points, bands at 7 k-points, spin-polarised): 2.3 min on 32 vCPUs (Intel Xeon).", "r²SCAN+rVV10 single point with independent-particle optics (32 atoms, 60 k-points, 321 bands, k·p interpolation between the k-points, spin-polarised): 5.1 min on 16 vCPUs (AMD EPYC).", "r²SCAN+rVV10 single point with independent-particle optics (32 atoms, 60 k-points, 1 k-point for the optics, 70 empty bands, spin-polarised): 4.0 min on 16 vCPUs (Intel Xeon).", "Together these used 3.7 vCPU-hours."]}}